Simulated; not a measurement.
{"formula": "Ag2AlTe3", "space_group": "Cc", "property": "relaxed structure and formation energy", "method": {"name": "r²SCAN+rVV10", "program": "dft", "known_error": "On compounds with a large volume per atom in our tests, it missed measured formation enthalpies by 0.06 eV per atom and volumes by 1.7% on average. Its competing phases and elements may have used any of our builds. Put on one zero, their energies agreed within 0.13 meV per atom in nine of ten, but about one magnetic run in fifty ended in another state."}, "notes": ["The values with spin–orbit coupling rest on a further run, with no atom moved. All the others leave it out.", "The hull is built from a list of measured and predicted phases of these elements, in the same method. Most of those were relaxed by a learned potential and then loosely by DFT, which in a few left the potential's cell as it was.", "In our tests the cohesive energies of 22 transition metals missed by 0.4 eV per atom on average, and a compound carries its elements' errors in proportion.", "The states at the Fermi level are averaged over about 0.1 eV.", "A label such as Ag1 counts that element's sites, in the structure's order.", "The formation energy is relative to fcc Ag, fcc Al and trigonal Te.", "Our list of phases has no other structure of this formula, so none was compared."], "structure": {"cell": {"a": 7.649, "b": 13.387, "c": 7.51, "beta": 108.82}, "sites": [["Ag", "4a", 0, 0.0844, 0], ["Ag", "4a", 0.0059, 0.2542, 0.4993], ["Al", "4a", 0.015, 0.4184, 0.0093], ["Te", "4a", 0.3845, 0.0768, 0.1361], ["Te", "4a", 0.3842, 0.2425, 0.6159], ["Te", "4a", 0.3739, 0.4146, 0.1174]], "relaxed_in": "r²SCAN+rVV10", "before_relaxation": {"source": "a guess, made by putting other elements into a known structure and scaling its cell", "space_group": "Cc", "cell": {"a": 7.776, "b": 13.458, "c": 7.686, "beta": 109.31}, "sites": [["Ag", "4a", 0, 0.0822, 0], ["Ag", "4a", 0.0109, 0.2515, 0.5024], ["Al", "4a", 0.0159, 0.4136, 0.0128], ["Te", "4a", 0.3758, 0.0851, 0.1255], ["Te", "4a", 0.38, 0.2547, 0.6296], ["Te", "4a", 0.392, 0.4147, 0.1282]]}}, "values": {"formation_energy_eV_per_atom": -0.225, "energy_above_hull_meV_per_atom": 61, "cohesive_energy_eV_per_atom": 3.16, "band_gap_eV": 0.0, "states_at_fermi_level_per_eV_per_atom": 0.54, "unenhanced_sommerfeld_coefficient_mJ_per_K2_per_mol_of_atoms": 1.27, "density_g_per_cm3": 5.71, "volume_Å3_per_atom": 30.33, "magnetic_order": "none", "formation_energy_with_spin_orbit_eV_per_atom": -0.223, "band_gap_with_spin_orbit_eV": 0.0, "states_at_fermi_level_with_spin_orbit_per_eV_per_atom": 0.46, "dimensions_of_bonding": 3, "is_polar": true, "nearest_neighbours_Å": {"Al–Te": 2.6, "Ag–Te": 2.72}, "neighbours": {"Ag1": "4 Te (3 at 2.72 and 1 at 2.79 Å) [AgTe₄ tetrahedron, angles 107 to 115°]", "Ag2": "4 Te (1 at 2.73, 2 at 2.74 and 1 at 2.77 Å) [AgTe₄ tetrahedron]", "Al": "4 Te (1 at 2.60, 1 at 2.61 and 2 at 2.65 Å) [AlTe₄ tetrahedron]", "Te1": "2 Al at 2.65 Å and 2 Ag at 2.77 and 2.79 Å", "Te2": "1 Al at 2.61 Å and 3 Ag (1 at 2.72, 1 at 2.73 and 1 at 2.74 Å)", "Te3": "1 Al at 2.60 Å and 3 Ag (2 at 2.72 and 1 at 2.74 Å)"}, "lowest_mixture_of_other_formulas": [{"formula": "AgAlTe2", "space_group": "I-42d", "share_of_atoms": 0.667, "formation_energy_eV_per_atom": -0.398, "structure_is_from": "the Materials Project"}, {"formula": "Ag2Te", "space_group": "P2_1/c", "share_of_atoms": 0.25, "formation_energy_eV_per_atom": -0.081, "structure_is_from": "the Materials Project"}, {"formula": "Te", "share_of_atoms": 0.083}], "energy_above_that_mixture_meV_per_atom": 61}, "notes_on_the_results": {"notes": ["DFT reaches this structure both by itself and after a learned potential has taken the relaxation's first steps. No distortion of lower symmetry was looked for, except any that an order of spins or orbitals brings, so the crystal may be unstable against one.", "Through its 4 Te, each Ag shares corners with 7 Ag (Ag–Te–Ag 106 to 112°) and 5 Al. Through its 4 Te, Al shares corners with 10 Ag and 2 Al (Al–Te–Al 110°).", "No lower state came from starting with parallel or opposed spins."]}, "run_times": {"relaxation_and_ground_state": ["The learned potential PET-MAD, first guess at the structure, which DFT may not use (12 atoms): 11 s on 4 vCPUs (AMD EPYC).", "r²SCAN+rVV10 single point, 2 runs (12 atoms, 3×3×3 k-mesh, spin-polarised): 35 to 36 s each on 4 vCPUs (AMD EPYC).", "r²SCAN+rVV10 single point, 10 runs: from 14 s (12 atoms, 96 k-points, light settings) to 37 s (24 atoms, 48 k-points, spin-polarised, light settings) on 16 vCPUs, summing to 4.4 min.", "r²SCAN+rVV10 relaxation, 2 runs (12 atoms): 17 s (36 k-points, 4 steps) and 29 s (5×5×5 k-mesh, 5 steps) on 16 vCPUs (AMD EPYC).", "r²SCAN+rVV10 single point with band energies (12 atoms, 135 k-points, bands at 211 k-points): 50 s on 16 vCPUs (AMD EPYC).", "r²SCAN+rVV10 single point with density of states (12 atoms, 4×4×4 k-mesh, 8×8×8 k-mesh for the density of states): 14 s on 16 vCPUs (AMD EPYC).", "r²SCAN+rVV10+SOC single point with density of states (12 atoms, 4×4×4 k-mesh, 8×8×8 k-mesh for the density of states): 78 s on 16 vCPUs (AMD EPYC).", "Together these used 2.1 vCPU-hours."]}}